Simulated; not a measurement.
{"formula": "RbPbMnBr5", "space_group": "C2/c", "property": "relaxed structure and formation energy", "method": {"name": "r²SCAN+U+rVV10 (U = 1.7 eV on Mn)", "program": "dft", "known_error": "On oxides and halides with a U in our tests, it missed measured formation enthalpies by 0.03 eV per atom and volumes by 2% on average. Its competing phases and elements may have used any of our builds. Put on one zero, their energies agreed within 0.13 meV per atom in nine of ten, but about one magnetic run in fifty ended in another state."}, "notes": ["A learned potential took the relaxation's first steps, and DFT finished it. No distortion of lower symmetry was looked for, except any that an order of spins or orbitals brings, so the crystal may be unstable against one.", "The values with spin–orbit coupling rest on a further run, with no atom moved and the spins started along c. All the others leave it out. In our tests on four compounds of Pb, formation energies lay 0.12 eV per atom below measured enthalpies on average without the coupling, and 0.03 below with it.", "The hull is built from a list of measured and predicted phases of these elements, in the same method. Most of those were relaxed by a learned potential and then loosely by DFT, which in a few left the potential's cell as it was.", "The energies of the metals with a U, and of O₂, F₂ and Cl₂, each have a shift that is fitted to measured formation enthalpies.", "A label such as Br1 counts that element's sites, in the structure's order.", "The formation energy is relative to bcc Rb, fcc Pb, Mn's fitted energy and solid Br₂.", "Our list of phases has no other structure of this formula, so none was compared.", "In our tests on five chlorides and bromides, the gap in r²SCAN with a U was up to 1.5 eV too narrow.", "With spin–orbit coupling a gap in r²SCAN+U+rVV10 is usually too narrow, so it needn't be nearer the real one than the gap without.", "r²SCAN+U+rVV10 can choose the wrong magnetic order, or give one to a crystal that really has none."], "structure": {"cell": {"a": 9.514, "b": 13.003, "c": 10.328, "beta": 113.12}, "sites": [["Rb", "4e", 0, 0.3585, 0.25], ["Pb", "4a", 0, 0, 0], ["Mn", "4e", 0, 0.6847, 0.25], ["Br", "4e", 0, 0.1031, 0.25], ["Br", "8f", 0.1284, 0.2097, 0.625], ["Br", "8f", 0.1741, 0.4279, 0.9493]], "relaxed_in": "r²SCAN+U+rVV10 (U = 1.7 eV on Mn)", "before_relaxation": {"source": "a calculated one from the Alexandria database", "space_group": "C2/c", "cell": {"a": 9.831, "b": 13.15, "c": 10.8, "beta": 113.91}, "sites": [["Rb", "4e", 0, 0.3499, 0.25], ["Pb", "4a", 0, 0, 0], ["Mn", "4e", 0, 0.6851, 0.25], ["Br", "4e", 0, 0.0929, 0.25], ["Br", "8f", 0.1192, 0.2106, 0.6268], ["Br", "8f", 0.1747, 0.4301, 0.9314]]}}, "values": {"formation_energy_eV_per_atom": -1.32, "energy_above_hull_meV_per_atom": 74, "band_gap_eV": 3.52, "gap_is_direct": false, "least_direct_gap_eV": 3.61, "density_g_per_cm3": 4.22, "volume_Å3_per_atom": 36.73, "magnetic_order": "antiferromagnetic", "kind_of_order_is_decided_in_this_method": true, "net_moment_μB_per_formula_unit": 0.0, "formation_energy_with_spin_orbit_eV_per_atom": -1.282, "band_gap_with_spin_orbit_eV": 2.9, "dimensions_of_bonding": 3, "is_polar": false, "nearest_neighbours_Å": {"Mn–Br": 2.51, "Pb–Br": 2.91, "Rb–Br": 3.32}, "neighbours": {"Rb": "9 Br (5 at 3.32 to 3.47 and 4 at 4.07 to 4.15 Å)", "Pb": "6 Br (2 at 2.91, 2 at 3.06 and 2 at 3.08 Å) [PbBr₆ octahedron, angles 80 to 100°]", "Mn": "4 Br (2 at 2.51 and 2 at 2.54 Å) [MnBr₄ tetrahedron, angles 101 to 116°]", "Br1": "2 Pb at 2.91 Å (125° apart) and 1 Rb at 3.32 Å", "Br2": "1 Mn at 2.51 Å, 1 Pb at 3.06 Å and 2 Rb at 3.37 and 4.07 Å", "Br3": "1 Mn at 2.54 Å, 1 Pb at 3.08 Å (Mn–Br–Pb 127°) and 2 Rb at 3.47 and 4.15 Å"}, "lowest_mixture_of_other_formulas": [{"formula": "RbPb2Br5", "space_group": "I4/mcm", "share_of_atoms": 0.5, "formation_energy_eV_per_atom": -1.324, "structure_is_from": "the Materials Project"}, {"formula": "RbMnBr3", "space_group": "Pnma", "share_of_atoms": 0.312, "formation_energy_eV_per_atom": -1.585, "structure_is_by_analogy": true}, {"formula": "MnBr2", "space_group": "P-3m1", "share_of_atoms": 0.188, "formation_energy_eV_per_atom": -1.26}], "energy_above_that_mixture_meV_per_atom": 74}, "notes_on_the_results": {"notes": ["Through its 6 Br, Pb shares corners with 2 Pb (Pb–Br–Pb 125°) and 4 Mn. Through its 4 Br, Mn shares corners with 4 Pb. That count leaves out Rb.", "Occupations of the d shells' natural orbitals, out of 1 for each spin, with U = 1.7 eV on Mn: Mn, majority 1.00 × 3, 0.99 × 2 and minority 0.08, 0.07, 0.06, 0.04, 0.03.", "The band gap is indirect, from the zone-boundary point k = (0, 1, 0) to Γ. The least direct gap lies at Γ. Here k is in the reciprocal axes of the conventional cell."]}, "run_times": {"relaxation_and_ground_state": ["The learned potential PET-OMat, first guess at the structure, which DFT may not use (16 atoms): 10 s on 4 vCPUs (AMD EPYC).", "r²SCAN+U+rVV10 single point, 13 runs (spin-polarised): from 5 s (16 atoms, 24 k-points, light settings) to 29 s (32 atoms, 12 k-points, light settings) on 16 vCPUs, summing to 3.0 min.", "r²SCAN+U+rVV10 relaxation, 3 runs (16 atoms, spin-polarised): from 15 s (18 k-points, 7 steps) to 24 s (84 k-points, 2 steps) on 16 vCPUs (AMD EPYC), summing to 58 s.", "r²SCAN+U+rVV10 single point with band energies, 4 runs (16 atoms, spin-polarised): from 18 s (84 k-points, bands at 17 k-points) to 83 s (84 k-points, bands at 59 k-points) on 16 vCPUs, summing to 2.4 min.", "r²SCAN+U+rVV10+SOC single point with band energies, 2 runs (16 atoms, 12 k-points): 25 s (bands at 12 k-points) and 28 s (with a search for the band edges over many further k-points) on 16 vCPUs (AMD EPYC).", "Together these used 1.9 vCPU-hours."]}}